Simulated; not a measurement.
{"film": "amorphous In–Ga oxide (In:Ga = 3:1)", "defect": "two H in an oxygen vacancy", "series": "Pairs of H in oxygen vacancies in amorphous In–Ga oxide (In:Ga = 3:1), from site to site", "method": "Plane-wave PAW DFT in our DFT code, at the one k-point (¼, ¼, ¼) and at the film's own fixed lattice. r²SCAN found the structures, with the middle of a smooth cutoff at 330 eV in the searches and then at 540 eV. HSE06, DD-PBE0 and HISS are single points at those structures, at 510 eV. DD-PBE0 has 1/ε∞ = 0.255 of exact exchange, by the film's calculated ε∞, and HISS is a double range-separated hybrid. An even number of electrons was relaxed without spin, and then tested for a lower magnetic state in r²SCAN, but in the hybrids only at saddles with a narrow gap. \"HSE06, relaxed\" is no single point, but has each structure converged again in HSE06. At each charge DFT relaxed starting structures about the site, and for a full shell that stayed there a learned potential proposed more. The lowest form at the site was taken, which needn't be the lowest in the cell. Where hops were searched, it then settled, step by step, into any lower minimum that it reaches with its electrons kept, either over less than 0.2 eV or, if that minimum is no hop away, by a way no higher than its lowest hop. Values are for the settled form unless they say otherwise. At charge 0 only forms with both H on metals were searched, and others may lie lower. At +2, which was searched less widely, the pair is H₂, or one H on metal with a hydroxyl near it. A formation energy has the Fermi level at the conduction edge, counts O from ½O₂ and H from ½H₂ at rest, and has Kumagai and Oba's correction for a charge's images. A level (q/q′) is the Fermi level at which those charges tie. Levels are counted from the same method's conduction edge in the perfect cell, with its atoms at rest, so a negative one is in the gap and a positive one in the band. That edge is at Γ, from a 2×2×2 mesh. Electrons that spread over more than a quarter of the atoms are the band's, and give no value. Atoms' shares and charges, lengths and harmonic wavenumbers are r²SCAN's. A free energy adds the ideal gas and three modes for each atom that comes or goes, and no other change in the film's vibrations or edges. To see whether the glass itself had relaxed, each full shell's form was undone, with any missing O put back in the best of up to 25 holes. A form one hop away wasn't, and may include such a gain. It's the end of one of the lowest few hops, and others may end lower. In, Ga and Zn count as bonded to O within 2.65, 2.35 and 2.5 Å, and to H within 2.45, 2.2 and 2.25. A bond to O is broken or made if it passes that by 0.15 Å on both sides. Coordinates are in Å from the O, the vacant site, the H or the middle of two H.", "film's_making": "The film is modelled by 8 cubic, periodic and stoichiometric cells of 180 atoms, with no surface and no hydrogen of their own. A learned potential cooled each from a melt, at 10 K/ps from 1,900 to 700 K, at no pressure. r²SCAN relaxed the cells to zero pressure, though a cube keeps a shear stress of about 1 GPa, and aged them: it put a vacancy (neutral, and +2) or a proton at each O, or a hydride beside each metal atom, relaxed, undid that and relaxed again, and kept any form that was over 0.04 eV lower with no O–O or metal–metal bond. A wider search can still find lower ones. A sputtered or ALD film isn't made so, and its structure may differ.", "known_errors": "At 34 sites r²SCAN's search was repeated with twice the effort and another seed. Of their 60 forms, 49 kept their energy within 0.05 eV. Seven came out lower, by up to 0.4 eV (about 30% of r²SCAN's gap), and four higher, by up to 0.75. Forms in five compositions were relaxed again in cells eight times as large, in r²SCAN at the lower cutoff and with no new search. Some bare vacancies then gave their electrons to the band, and fell by 0.4 to 1.5 eV (30% of r²SCAN's gap or more), so the small cell can hold forms that a film wouldn't. They were all three neutral ones whose filled level lay within 0.3 eV of the conduction edge, three of 13 from there to 0.7, and seven of nine at +1 within 0.6, but none of 13 deeper forms. With electrons kept at the defect, 39 levels moved by 0.05 eV (root mean square; 4% of that gap), and 81 formation energies by 0.06, but 20 others, in which more than five atoms move over 0.5 Å, by 0.18 (15%). At the same structures, 16 r²SCAN levels differed in VASP by 0.04 eV, and 40 formation energies by 0.07 (root mean squares; 3 and 5% of the gap). From each method's conduction edge, 29 levels lay on average 0.57 eV higher in r²SCAN than in the RPA with G₀W₀'s edge, and 0.40 higher in HSE06 (19 and 14% of G₀W₀'s gap). DD-PBE0's and HISS's differed from the RPA's by 2 and 5% of it (root mean squares), though their gaps are 17% wider.", "lab_check": "We found no measured thermodynamic level or formation energy of this defect in an amorphous film, so those and their trends with composition are unchecked. HSE06's gap of amorphous InGaZnO₄ is 21% under measured ones, and DD-PBE0's and HISS's are 8 to 9% over.", "cell": {"atoms": "In54 Ga18 O108", "side_Å": 13.21, "film's_density_g/cm³": 6.51}, "site": "cell 5, site 89 (In4), an O that was chosen at random, apart from its cell's others", "that_O_in_the_perfect_film": {"its_metals_(and_how_many_O_each_has)": "In at 2.15 Å (5 O), In at 2.16 Å (6 O), In at 2.17 Å (6 O), In at 2.21 Å (6 O)", "Bader_charge_e": -1.3, "electron's_potential_energy_over_the_mean_at_O_eV": -0.45}, "cell's_gap_eV": {"r²SCAN": 1.24, "HSE06": 2.21, "DD-PBE0": 2.95, "HISS": 3.14, "HSE06, relaxed": 2.24}, "calculated_static_permittivity_in_the_correction": 15.0, "charges": [{"charge": "+2", "starting_structures": "31, of which 2 went to another place or bonding", "hydrogen_is": "one H on metal and a hydroxyl", "hydrogen": [{"nearest_O_Å": 2.72, "its_metals": "In at 2.10 Å (4 O), In at 2.16 Å (5 O), In at 2.26 Å (5 O)", "other_H_Å": 2.884, "Bader_charge_e": -0.52}, {"nearest_O_Å": 1.017, "next_O_Å": 1.5, "between_those_O_Å": 2.52, "nearest_O's_metals": "In at 2.20 Å (5 O), In at 2.24 Å (6 O), In at 2.27 Å (6 O)", "other_H_Å": 2.884, "Bader_charge_e": 0.63}], "from_the_chosen_site_Å": 1.33, "film's_change": {"furthest_move": "In by 0.72 Å", "move_over_0.5_Å": "1 In", "bonds_broken": "1 In–O", "bonds_made": "1 In–O"}, "H's_wavenumbers_cm⁻¹": [2657, 1288, 1027, 988, 714, 614], "formation_energy_eV": {"r²SCAN": 3.03, "HSE06": 3.13, "DD-PBE0": 3.79, "HISS": 4.22, "HSE06, relaxed": 3.14}, "of_which_the_images'_correction_in_r²SCAN_eV": 0.36, "to_add_for_a_free_energy_eV": {"for its O, against 0.2 bar of O₂": {"100 °C": -0.39}, "for its H, against 0.05 bar of H₂": {"100 °C": 0.68}, "note": "Those two gases can't be in equilibrium together. In H₂, water sets a far lower potential for O, which wasn't calculated."}}, {"charge": "+1", "starting_structures": "2, of which 2 gave electrons to the conduction band", "no_form": "r²SCAN found none here, and the hybrids weren't tried."}, {"charge": "0", "starting_structures": "35", "hydrogen_is": "two H on metals", "hydrogen": [{"nearest_O_Å": 2.596, "its_metals": "In at 1.81 Å (5 O), In at 1.92 Å (5 O)", "other_H_Å": 2.055, "Bader_charge_e": -0.45}, {"nearest_O_Å": 2.563, "its_metals": "In at 1.84 Å (4 O), In at 1.93 Å (5 O)", "other_H_Å": 2.055, "Bader_charge_e": -0.45}], "from_the_chosen_site_Å": 0.24, "film's_change": {"furthest_move": "In by 0.26 Å"}, "atoms_within_3.5_Å_xyz": "H 0.08 -0.24 0.99; H -0.08 0.24 -0.99; In 0.83 -1.32 -1.36; In 0.83 1.29 1.57; In -1.81 1.09 -0.86; In -1.33 -1.14 1.95; O -0.96 2.44 0.69; O 0.23 -2.77 -0.09; O 2.71 -0.79 -0.43; O -2.78 0.29 1.14; O 2.01 2.26 0.11; O -2.80 -0.40 -1.88; O -0.82 0.78 3.20; O -0.04 -1.10 -3.27; O -1.00 1.92 -2.70", "H's_wavenumbers_cm⁻¹": [1546, 1523, 1214, 843, 687, 560], "formation_energy_eV": {"r²SCAN": 4.6, "HSE06": 4.41, "DD-PBE0": 4.42, "HISS": 4.65, "HSE06, relaxed": 4.42}, "to_add_for_a_free_energy_eV": {"for its O, against 0.2 bar of O₂": {"100 °C": -0.39}, "for its H, against 0.05 bar of H₂": {"100 °C": 0.63, "250 °C": 0.87}, "note": "Those two gases can't be in equilibrium together. In H₂, water sets a far lower potential for O, which wasn't calculated."}}], "level_(+2/0)_from_the_conduction_edge_eV": {"r²SCAN": 0.78, "HSE06": 0.64, "DD-PBE0": 0.31, "HISS": 0.21, "HSE06, relaxed": 0.64}, "stable_charge_at_the_conduction_edge,_before_any_hop": {"r²SCAN": "+2", "HSE06": "+2", "DD-PBE0": "+2", "HISS": "+2", "HSE06, relaxed": "+2"}, "those_methods_agree_on_it": true, "formation_energy_of_this_site's_vacancy_with_no_H,_before_any_settling_elsewhere,_by_charge_eV": {"+2": {"r²SCAN": 3.89, "HSE06": 3.95, "DD-PBE0": 4.62, "HISS": 5.12}, "0": {"r²SCAN": 4.23, "HSE06": 3.99, "DD-PBE0": 4.02, "HISS": 4.5, "HSE06, relaxed": 3.99}}, "energy_of_filling_it_from_H₂,_for_each_H,_with_electrons_at_the_conduction_edge_eV": {"from charge 0 to 0": {"r²SCAN": 0.18, "HSE06": 0.21, "DD-PBE0": 0.2, "HISS": 0.07, "HSE06, relaxed": 0.21}, "from charge +2 to 0": {"r²SCAN": 0.35, "HSE06": 0.23, "DD-PBE0": -0.1, "HISS": -0.24}}, "note_on_the_runs": "A run of rough relaxations has up to four, with the time of all and the steps of the longest.", "run_times": ["rough r²SCAN relaxations of a search, in our DFT code, 22 runs (180 to 181 atoms): 72 to 578 s each on 8 vCPUs (AMD EPYC).", "relaxations with a learned potential, and not DFT, 2 runs (181 atoms): 8 s each on one shared H100.", "r²SCAN relaxation and single point, in our DFT code, 2 runs (181 atoms): 188 to 197 s each on 8 vCPUs (AMD EPYC).", "single points in HSE06, DD-PBE0, HISS, with the search for lower states, in our DFT code, 3 runs (180 to 181 atoms): 39 to 44 s each on one H200.", "HSE06 relaxation and single point, in our DFT code, 3 runs (180 to 181 atoms): 21 to 26 s each on one H200.", "r²SCAN force constants by finite differences, in our DFT code, 3 runs (180 to 181 atoms): 240 to 458 s each on 8 vCPUs (AMD EPYC).", "the molecule O₂ in each method, in our DFT code (2 atoms): 43 s on one H200.", "the molecule H₂ in each method, in our DFT code (2 atoms): 44 s on one H200.", "r²SCAN relaxation and single point, in our DFT code (180 atoms): 12 s on one H200.", "single points in r²SCAN, HSE06, DD-PBE0, HISS, with the search for lower states, in our DFT code (180 atoms): 145 s on one H200.", "single points in HSE06, with the search for lower states, in our DFT code (180 atoms): 40 s on one H200."]}